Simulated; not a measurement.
{"formula": "ZnN2H4Te", "space_group": "P2_1", "property": "band gap", "method": {"name": "HSE06, without phonons or spin–orbit coupling, but for the values that name the coupling", "program": "dft", "known_error": "In our tests on 150 semiconductors to which it gave 1 to 4 eV, HSE06 missed the measured gap by 0.3 eV on average, and was up to about 1 eV too narrow in ionic ones."}, "notes": ["The change that spin–orbit coupling makes to the gap is from HSE06 made self-consistent with it.", "In our tests on 16 gaps under 4 eV, HSE06 with the coupling was 0.2 eV narrower than measured on average, and it can be 1 eV narrower in an ionic crystal."], "structure": {"cell": {"a": 4.188, "b": 6.849, "c": 7.224, "beta": 99.5}, "sites": [["Zn", "2a", 0.2317, 0, 0.4484], ["N", "2a", 0.165, 0.8788, 0.1809], ["N", "2a", 0.3928, 0.9531, 0.0681], ["H", "2a", 0.0718, 0.3983, 0.8819], ["H", "2a", 0.203, 0.7319, 0.1967], ["H", "2a", 0.2943, 0.9363, 0.9297], ["H", "2a", 0.4053, 0.1002, 0.0921], ["Te", "2a", 0.2148, 0.3742, 0.3699]], "relaxed_in": "r²SCAN+rVV10", "starting_structure": "a measured one from the Crystallography Open Database"}, "values": {"band_gap_eV": 3.37, "gap_type": "direct", "valence_top_at": "Γ", "conduction_bottom_at": "Γ", "least_direct_gap_eV": 3.37, "band_gap_with_spin_orbit_eV": 3.28, "least_direct_gap_with_spin_orbit_eV": 3.28}, "ground_state": {"method": "r²SCAN+rVV10", "program": "dft", "energy_above_hull_meV_per_atom": 134, "band_gap_eV": 2.82, "band_gap_with_spin_orbit_eV": 2.75, "magnetic_order": "none"}, "run_times": {"this_property": ["HSE06 single point with band energies (16 atoms, 54 k-points, bands at 7 k-points): 25 s on 16 vCPUs (AMD EPYC).", "HSE06 single point (16 atoms, 20 k-points): 10 s on 16 vCPUs (AMD EPYC).", "HSE06+SOC single point (16 atoms, 20 k-points): 47 s on 16 vCPUs (AMD EPYC).", "Together these used 22 vCPU-minutes."]}}